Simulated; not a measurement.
{"formula": "V3Mn2Ru", "space_group": "P4/mmm", "property": "surface energy and work function", "of": {"face": "(0 0 1)", "termination": "half a plane of Ru, with V at 1.52 Å beneath it as cut"}, "method": {"name": "r²SCAN on a slab", "program": "dft", "known_error": "In our r²SCAN tests on four faces of Fe and Ni, work functions were 0.25 to 1.0 eV too low, and Fe's mean surface energy matched measurement; other magnets' are untested."}, "notes": ["The slab was started in the crystal's magnetic order, and no other was tried at the face.", "The surface stress is rough: in our test on one face of a metal, it went from 0.8 to 1.9 N/m with the mesh and the thickness.", "The moments are sizes, for each element's outermost atoms, however deep those lie. Each is within a sphere whose radius is about 0.4 of its atom's shortest bond, so a change in that bond at the face changes the value by that alone.", "The cut leaves half of one plane on each side, and a face that ends in a whole plane can have very different values.", "The cut breaks 44.8 V–Ru (2.60 Å), 22.4 Ru–Ru (2.99 Å), 11.2 Mn–Ru (3.02 Å) and 11.2 V–V (3.04 Å) bonds per nm², for the two new faces together.", "The slab is bare and stoichiometric. A learned potential (PET-OMat) chose its cut and starting positions, from which r²SCAN relaxed it. A reconstruction may have been missed, and no other thickness was tried.", "The remaining notes are on the crystal's structure and ground state.", "r²SCAN can give a metal moments that are too large, or that the real one lacks, and can choose the wrong order.", "r²SCAN's large moments on V made several metals' volumes over 5% too large in our tests."], "structure": {"cell": {"a": 2.988, "c": 8.986}, "sites": [["V", "1a", 0, 0, 0], ["V", "2g", 0, 0, 0.3306], ["Mn", "2h", 0.5, 0.5, 0.1642], ["Ru", "1d", 0.5, 0.5, 0.5]], "relaxed_in": "r²SCAN", "starting_structure": "a calculated one from the Open Quantum Materials Database", "slab": {"atoms": 24, "thickness_A": 18.0, "surface_cell": {"a": 4.23, "b": 4.23, "gamma": 90.0}}}, "values": {"surface_energy_J_per_m2": 3.0, "work_function_eV": 3.71, "tensile_surface_stress_averaged_over_directions_N_per_m": 2.3, "outer_atoms_move_out_from_slab_middle_A": {"Ru": -0.23}, "moment_within_spheres_of_topmost_atoms_μB": {"Ru": 0.91, "V": 1.57, "Mn": 2.95}, "their_moment_within_spheres_in_the_crystal_μB": {"Ru": 0.52, "V": 1.57, "Mn": 2.79}}, "ground_state": {"method": "r²SCAN", "program": "dft", "energy_above_hull_meV_per_atom": 17, "magnetic_order": "ferrimagnetic"}, "notes_on_the_results": {"notes": ["Another cut of this face gives 2.72 J/m², as the mean of its two sides."]}, "run_times": {"this_property": ["The learned potential PET-OMat, first guess at the structure, which DFT may not use (6 atoms): 12 s on 4 vCPUs (Intel Xeon).", "The learned potential PET-OMat, screening and relaxations of candidate slabs, 3 runs (at most 96 atoms): from 27 s (1 face) to 3.9 min (14 faces) on 16 vCPUs (AMD EPYC), summing to 5.4 min.", "r²SCAN relaxation in a fixed cell, 4 runs (spin-polarised, cell with vacuum): from 50 s (12 atoms, 169 k-points, 5 steps) to 5.5 min (48 atoms, 39 k-points, 6 steps) on 16 vCPUs, summing to 9.8 min.", "r²SCAN relaxation in a fixed cell (24 atoms, 81 k-points, spin-polarised, cell with vacuum, 4 steps): 4 s on one H100 GPU.", "r²SCAN single point, 4 runs (spin-polarised): from 2.1 min (24 atoms, 169 k-points, cell with vacuum) to 4.7 min (6 atoms, 2,945 k-points) on 4 vCPUs, summing to 14 min.", "r²SCAN single point, 6 runs (spin-polarised): from 21 s (6 atoms, 2,888 k-points) to 2.6 min (24 atoms, 133 k-points, cell with vacuum) on 16 vCPUs, summing to 6.9 min.", "Together these used 6.8 vCPU-hours and 4 s of an H100.", "These runs were for 5 cuts of its faces together."]}}